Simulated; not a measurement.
{"formula": "La2InSi2", "space_group": "Pbam", "property": "surface energy and work function", "of": {"face": "(1 1 0)", "termination": "In, with Si at 0.56 Å beneath it as cut"}, "method": {"name": "r²SCAN on a slab", "program": "dft", "known_error": "In our r²SCAN tests, work functions were 0.2 eV too low on average and up to 0.7 (37 faces of 16 crystals), and five elements' mean surface energies within 21% of measurement; compounds' are untested."}, "notes": ["The surface stress is rough: in our test on one face of a metal, it went from 0.8 to 1.9 N/m with the mesh and the thickness.", "The cut breaks 16.0 La–In (3.56 to 3.60 Å), 8.0 La–La (3.86 to 4.00 Å), 5.3 In–Si (3.06 to 3.14 Å) and 5.3 La–Si (3.13 Å) bonds per nm², for the two new faces together.", "The slab is bare and stoichiometric. A learned potential (PET-OMat) chose its cut and starting positions, from which r²SCAN relaxed it. A reconstruction may have been missed, and no other thickness was tried."], "caution": "The crystal's structure or ground state is in some doubt; see the notes after the results.", "values": {"surface_energy_J_per_m2": 0.77, "work_function_eV": 3.21, "tensile_surface_stress_averaged_over_directions_N_per_m": 0.8, "outer_atoms_move_out_from_slab_middle_A": {"In": -0.19}}, "structure": {"cell": {"a": 7.708, "b": 14.991, "c": 4.438}, "sites": [["La", "4g", 0.1136, 0.2172, 0], ["La", "4g", 0.2497, 0.9651, 0], ["In", "4h", 0.0651, 0.6249, 0.5], ["Si", "4h", 0.0503, 0.0752, 0.5], ["Si", "4h", 0.1746, 0.8158, 0.5]], "relaxed_in": "r²SCAN", "starting_structure": "a calculated one from the Materials Project", "slab": {"atoms": 40, "thickness_A": 13.7, "surface_cell": {"a": 4.44, "b": 16.86, "gamma": 90.0}}}, "ground_state": {"method": "r²SCAN", "program": "dft", "energy_above_hull_meV_per_atom": 0, "magnetic_order": "none"}, "notes_on_the_results": {"notes": ["The remaining notes are on the crystal's structure and ground state.", "Learned potentials relaxed some other structures of this formula and put them higher, and DFT didn't calculate them, so one may still be lower."]}, "run_times": {"this_property": ["The learned potential PET-OMat, first guess at the structure, which DFT may not use (20 atoms): 8 s on 4 vCPUs (Intel Xeon).", "The learned potential PET-OMat, screening and relaxations of candidate slabs, 3 runs (at most 112 atoms): from 37 s (1 face) to 3.1 min (15 faces) on 16 vCPUs, summing to 4.4 min.", "r²SCAN relaxation in a fixed cell, 3 runs (cell with vacuum): from 31 s (20 atoms, 45 k-points, 7 steps) to 1.7 min (40 atoms, 27 k-points, 6 steps) on 16 vCPUs (AMD EPYC), summing to 3.1 min.", "r²SCAN single point, 6 runs: from 29 s (20 atoms, 104 k-points, cell with vacuum) to 1.9 min (40 atoms, 52 k-points, cell with vacuum) on 16 vCPUs (AMD EPYC), summing to 5.9 min.", "Together these used 3.6 vCPU-hours.", "These runs were for 3 cuts of its faces together."]}}